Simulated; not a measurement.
{"formula": "YAg(CO3)2", "space_group": "C2/c", "property": "Bader charges", "method": {"name": "r²SCAN, with Bader's analysis of the density", "program": "our DFT code", "known_error": "In our tests on over 100 crystals, our DFT code's and VASP's mean charges of an element differed by 0.01 e in the median, and by about 0.3 e at most, in perchlorates, where our DFT code's match a calculation with all the electrons."}, "notes": ["Sites are numbered by element in the order of the structure's list, and are given only where an element's atoms differ by 0.05 e or more.", "A Bader charge is not an oxidation state: in a salt it's usually smaller, and in an alloy it also counts how the atoms share the space.", "Our own script averages the atoms' charges, and gives any maximum of the density on a bond between two like atoms of a non-metal or metalloid to those atoms.", "The remaining notes are on the crystal's structure and ground state.", "r²SCAN puts Cu's and Ag's filled d levels too high, so such a compound's gap is typically 0.8 to 1.5 eV too narrow, and can close."], "structure": {"cell": {"a": 9.583, "b": 8.234, "c": 7.195, "beta": 119.97}, "sites": [["Ag", "4e", 0, 0.0704, 0.25], ["Y", "4e", 0, 0.5873, 0.25], ["C", "8f", 0.239, 0.3642, 0.2792], ["O", "8f", 0.0932, 0.3753, 0.1169], ["O", "8f", 0.1537, 0.2151, 0.7327], ["O", "8f", 0.2364, 0.0565, 0.5526]], "relaxed_in": "r²SCAN", "starting_structure": "a calculated one from the Alexandria database"}, "values": {"mean_charges_e": {"Ag": 0.72, "Y": 2.36, "C": 2.38, "O": -1.31}, "charges_of_unlike_sites_e": {"O1": -1.32, "O2": -1.34, "O3": -1.26}, "mean_basin_volumes_Å3": {"Ag": 21.1, "Y": 12.1, "C": 2.9, "O": 14.0}}, "ground_state": {"method": "r²SCAN", "program": "our DFT code", "energy_above_hull_meV_per_atom": 9, "magnetic_order": "none"}, "run_times": {"this_property": ["Our DFT code, r²SCAN single point with Bader charges (20 atoms, 175 k-points): 11 s on 16 vCPUs (AMD EPYC)."]}}